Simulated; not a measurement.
{"formula": "AgGeF5", "space_group": "C2/c", "property": "elastic stiffness", "method": {"name": "r²SCAN, from the stresses under small strains with the atoms relaxed, at 0 K", "program": "dft", "known_error": "In our tests of r²SCAN on semiconductors and insulators without moments, the bulk modulus was typically 6% from the measured one (167 crystals), and the shear modulus 4%, mostly too high (57)."}, "notes": ["The remaining notes are on the crystal's structure and ground state.", "r²SCAN puts Cu's and Ag's filled d levels too high, so such a compound's gap is typically 1 to 2 eV too narrow, and can close."], "caution": "Some of these results are doubtful; see the notes after them.", "values": {"bulk_modulus_GPa": null, "shear_modulus_GPa": null, "young_modulus_GPa": null, "poisson_ratio": null, "elastically_stable": null, "elastic_constants_GPa": null, "density_g_per_cm3": 4.61}, "structure": {"cell": {"a": 8.733, "b": 6.578, "c": 7.497, "beta": 112.84}, "sites": [["Ag", "4e", 0, 0.478, 0.25], ["Ge", "4a", 0, 0, 0], ["F", "4e", 0, 0.0503, 0.25], ["F", "8f", 0.0639, 0.2563, -0.0023], ["F", "8f", 0.2082, 0.079, 0.6064]], "relaxed_in": "r²SCAN", "starting_structure": "a calculated one from the Open Quantum Materials Database"}, "ground_state": {"method": "r²SCAN", "program": "dft", "energy_above_hull_meV_per_atom": 18, "magnetic_order": "none"}, "notes_on_the_results": {"notes": ["A strain of about 1% moves atoms by up to 0.76 Å, and that cell ends about 4 meV per atom below the relaxed crystal. So the crystal is unstable, or only a small barrier keeps it from a lower structure, and there are no reliable elastic constants. Atoms of the site F3, counting that element's sites in the structure's order, move furthest, one of them roughly along [01−1], under the strain ε₅ = −1.5%, ε₆ = +1.5% (x along a and y in the plane of a and b).", "A linear fit to the stresses all the same gives, in GPa, C₁₁ = 36.8, C₁₂ = 1.1, C₁₃ = 12.1, C₂₂ = 32.9, C₂₃ = 15.8, C₃₃ = 60.1, C₄₄ = −0.8, C₅₅ = 20.0, C₆₆ = −8.5, C₁₅ = 8.3, C₂₅ = −10.7, C₃₅ = −23.7, C₄₆ = 11.9 (atoms relaxed under strains of about 1%, x along a and y in the plane of a and b). By those the crystal would be mechanically unstable, but such a fit can't show that it is. These numbers may be far off, and don't count as results.", "That fit includes the lower structure's stress, so its numbers aren't this crystal's.", "The remaining notes are on the crystal's structure and ground state.", "The crystal lies 18 meV per atom above another structure of this formula, one from Alexandria in space group C2/c too but with its atoms arranged differently."]}, "run_times": {"this_property": ["r²SCAN relaxation in a fixed cell for the elastic constants, 8 runs (14 atoms, 128 k-points): from 10 s (4 steps) to 2.3 min (12 steps) on 16 vCPUs, summing to 5.0 min."]}}